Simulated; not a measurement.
{"formula": "ErAuPb", "space_group": "F-43m", "property": "shifts of the vibrations at Γ with pressure", "method": {"name": "harmonic modes at Γ, from force constants by perturbation theory in r²SCAN, in cells with 2% less and more volume, with the shape and atoms relaxed", "program": "Our DFT code, with our own scripts for the modes and their slopes", "known_error": "In our only test on a metal, Sb, the slope was nearly twice the measured one, while in 14 insulators without moments, half of 62 measured slopes, all under 10 cm⁻¹ per GPa, were met within 0.4."}, "notes": ["A Grüneisen parameter is −d ln ν/d ln V, and a slope is that times the frequency over the bulk modulus, both at zero pressure and 0 K.", "In our tests, two codes' Grüneisen parameters differed by up to 0.15 for lines above 170 cm⁻¹, and mostly by up to 0.4 for those from 90 to 150, and none under 90 was compared. For a line near 90 cm⁻¹ that pressure softens fast, they were −5.9 and −4.4.", "In our tests on 20 non-magnetic metals in r²SCAN, 1.5 times the k-points along each axis changed the highest line's Grüneisen parameter by 3% or less in 18, and by 10 and 14% in the other two.", "The k-points can move a metal's low modes far: in our tests a denser mesh raised one by half in one metal, and made a large imaginary one real in another.", "The vibrations are calculated without spin–orbit coupling, which can shift them with such heavy atoms.", "Our tests of these vibrations against measurement had no crystal with a partly filled 4f shell in the core.", "The remaining notes are on the crystal's structure and ground state.", "Er is calculated as trivalent, with its 4f electrons held in the core, so their moment and levels are left out. Its PAW file is pslibrary's, regenerated with an added f projector that was set by agreement with VASP.", "The ground state's values with spin–orbit coupling are our DFT code's without it, plus the changes that VASP finds in r²SCAN, since our DFT code can't add it with our PAW files that hold 4f electrons in the core."], "caution": "Some of these results are doubtful; see the notes after them.", "values": {"highest_mode_slope_cm-1_per_GPa": 3.0, "highest_mode_gruneisen_parameter": 2.1, "least_gruneisen_parameter_of_modes_from_50_cm-1": 1.9, "modes": [{"frequency_cm-1": 110, "symmetry": "T2", "allowed_in": "Raman and infrared", "gruneisen_parameter": 1.9, "slope_cm-1_per_GPa": 2.5, "kinetic_energy_and_motion": "Pb 53%, Er 45%"}, {"frequency_cm-1": 123, "symmetry": "T2", "allowed_in": "Raman and infrared", "gruneisen_parameter": 2.1, "slope_cm-1_per_GPa": 3.0, "kinetic_energy_and_motion": "Au 64%, Er 26%"}], "bulk_modulus_GPa": 84}, "structure": {"cell": {"a": 6.739}, "sites": [["Er", "4a", 0, 0, 0], ["Au", "4c", 0.25, 0.25, 0.25], ["Pb", "4b", 0.5, 0.5, 0.5]], "relaxed_in": "r²SCAN", "starting_structure": "a measured one from the Crystallography Open Database"}, "ground_state": {"method": "r²SCAN", "program": "our DFT code", "energy_above_hull_meV_per_atom": 0, "magnetic_order_without_4f_moments": "none"}, "notes_on_the_results": {"notes": ["If it's really a metal, free electrons largely hide the infrared lines.", "A separate calculation of its harmonic spectrum, by frozen waves, found no imaginary mode at its own wavevectors.", "The remaining notes are on the crystal's structure and ground state.", "The ground state's bands, in r²SCAN, touch or overlap only slightly, and that functional can close a real gap."]}, "run_times": {"this_property": ["Our DFT code, r²SCAN relaxation in a fixed cell, 3 runs (3 atoms, 14×14×14 k-mesh, 1 step): 19 to 40 s each on 4 vCPUs (Intel Xeon), summing to 99 s.", "Our DFT code, r²SCAN DFPT Γ-point phonons with their ground state, 3 runs (3 atoms, 14×14×14 k-mesh): 2.0 to 3.0 min each on 16 vCPUs (Intel Xeon), summing to 7.0 min.", "Together these used 2.0 vCPU-hours."]}}